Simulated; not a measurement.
{"material": "amorphous Mo₆₁Ti₂₆Al₁₃", "nominal_atomic_percent": {"Al": 13.0, "Mo": 61.0, "Ti": 26.0}, "how_its_cells_were_made": "The learned potential PET-MAD-S 1.6 cooled 6 melts of about 100 atoms (starting temperature 2200 to 2500 K) at 25 to 230 K/ps, with its pressure corrected to DFT's, to 45% of their starting temperature, and then to 300 K in a few ps. VASP, in r²SCAN at one k-point, without spin, then relaxed each glass's atoms and volume at 0 K. So fast a quench leaves more disorder than a real glass has, and the composition may really crystallise or unmix.", "cell": "Number 3 of 6. One cell's values scatter about the glass's.", "atoms_in_the_cell": {"Al": 12, "Mo": 60, "Ti": 26}, "structure": {"method": "A learned potential's quench, relaxed in r²SCAN by VASP.", "cubic_cell_side_angstrom": 11.664, "positions_angstrom": {"Al": [[10.46, 3.56, 5.32], [1.05, 4.86, 10.77], [4.14, 0.25, 11.27], [5.55, 3.36, 5.27], [8.2, 0.66, 2.85], [7.17, 6.96, 6.72], [5.62, 6.64, 9.26], [6.91, 4.64, 3.34], [3.04, 4.23, 5.41], [7.14, 9.66, 7.62], [0.61, 10.97, 8.28], [10.97, 5.42, 8.79]], "Mo": [[2.77, 4.43, 8.21], [11.51, 10.07, 5.67], [3.12, 0.15, 8.81], [4.12, 3.85, 3.03], [0.18, 7.38, 10.47], [9.86, 6.04, 6.5], [1.13, 2.46, 5.97], [10.96, 3.86, 1.43], [0.56, 5.13, 4.16], [2.56, 9.31, 7.56], [10.77, 0.93, 6.59], [9.65, 8.16, 2.61], [7.24, 8.59, 10.15], [2.03, 9.32, 10.13], [5.02, 6.24, 4.82], [4.6, 8.35, 2.63], [8.15, 0.65, 7.71], [2.38, 4.29, 1.31], [2.51, 6.66, 6.28], [3.12, 2.6, 10.34], [10.66, 1.14, 3.95], [7.04, 0.81, 0.31], [2.8, 7.02, 9.1], [1.46, 11.58, 3.87], [6.07, 0.64, 4.91], [9.72, 3.05, 7.74], [5.43, 3.87, 9.39], [7.83, 4.62, 5.86], [9.93, 5.46, 11.13], [6.1, 9.05, 5.17], [6.8, 5.46, 11.24], [3.05, 1.33, 1.8], [8.17, 11.06, 10.0], [0.15, 9.21, 0.78], [9.66, 5.82, 3.94], [2.38, 7.2, 0.67], [6.12, 2.27, 2.84], [9.4, 7.8, 11.59], [3.9, 2.22, 7.28], [7.22, 9.85, 3.07], [10.33, 3.16, 10.29], [8.0, 3.3, 0.83], [1.41, 0.01, 10.91], [5.08, 5.14, 7.19], [7.06, 7.87, 1.19], [6.05, 10.0, 0.19], [9.2, 3.21, 3.09], [1.37, 8.97, 2.93], [7.95, 2.34, 10.0], [5.32, 0.04, 2.05], [7.22, 7.18, 3.78], [9.76, 10.24, 7.78], [8.63, 5.81, 1.64], [0.26, 7.57, 4.77], [3.8, 5.26, 10.89], [4.84, 8.09, 7.21], [3.62, 1.69, 4.47], [10.24, 10.41, 3.32], [0.71, 4.94, 6.73], [6.69, 2.74, 7.51]], "Ti": [[3.05, 8.8, 5.07], [8.19, 2.1, 5.32], [0.09, 6.42, 1.63], [9.21, 8.49, 5.52], [4.06, 10.69, 3.88], [8.44, 11.0, 5.37], [4.53, 7.87, 11.42], [4.84, 11.02, 6.81], [1.07, 2.27, 8.6], [5.72, 0.93, 9.29], [8.9, 10.23, 0.87], [5.11, 5.85, 1.68], [4.84, 9.74, 9.4], [10.74, 9.84, 10.21], [10.48, 0.82, 9.58], [8.05, 5.07, 8.83], [0.49, 11.65, 1.69], [2.67, 6.44, 3.33], [1.18, 2.75, 3.19], [2.95, 10.05, 1.16], [0.16, 8.05, 7.73], [2.17, 0.06, 6.22], [9.9, 1.35, 0.76], [9.3, 7.66, 8.71], [5.17, 2.94, 0.31], [0.92, 2.26, 0.06]]}}, "density": {"method": "The volume that VASP's r²SCAN gave after the learned potential's quench.", "known_error": "Against 31 measured amorphous metals it was 3% high on average, and its root-mean-square error in a change was 9%.", "g_per_cm3": 7.66}, "resistivity": {"method": "Calculated by the Kubo–Greenwood formula, in r²SCAN without spin, by our plane-wave PAW DFT code, at 500 eV on a shifted 3×3×3 mesh. The formula's delta function is broadened to a half-width of 0.1 eV at 1/e of its height. The conductivity is averaged over the axes. The structure is VASP's relaxed one, with no thermal motion, so the temperature enters only by the Fermi function. Spin–orbit coupling, localisation beyond the cell, and a real sample's impurities, voids and surfaces are left out.", "known_error": "It narrowly missed our bar on 93 measured amorphous metals with under 40% of Mn, Fe and Co. It was about 10% low on average, and the root-mean-square error of the logarithm was 26% (32% among films), against 53% for one constant. By a split made afterwards, the 71 that are based on transition metals give 21% against 28%, with 83% of clearly different pairs in the right order, where our bar is 85%. All ten that measure over 300 µΩ cm came out at 0.4 to 0.7 of that. Only one of the 93 held nitrogen, and none was a boride or phosphide of an early transition metal.", "cautions": ["Some of these results are doubtful; see the notes after them."], "at_300_k_microohm_cm": 141.0, "at_other_broadenings_microohm_cm": {"0.05 eV": 150.0, "0.2 eV": 135.0, "0.4 eV": 129.0}, "notes_on_the_results": {"cautions": ["In this cell, the program found no broadening at which the conductivity is level at 300 K.", "Among the checked alloys that were calculated at 100 to 200 µΩ cm, one constant did as well as this method (22%), so a small difference from another such alloy may not be real."]}}, "density_of_states": {"method": "Our sums over the same levels, in r²SCAN without spin, by our plane-wave PAW DFT code, each broadened by exp(−x²/s²) with s = 0.15 eV, and counting both spins.", "known_error": "It wasn't checked against measurements. A measured Sommerfeld coefficient is larger than the bare one, by the electrons' coupling to vibrations and spins.", "at_the_fermi_level_per_ev_and_atom": 0.81}, "run_times": ["r²SCAN ground state and Kubo–Greenwood sums in our DFT code (98 atoms): 245 s on 16 vCPUs (AMD EPYC)."]}